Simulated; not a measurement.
{"material": "amorphous SiO₂/largely crystalline HfO₂ with an oxide layer of 75% Ge and 25% Mg", "family": "dipole layers between amorphous silica and largely crystalline hafnia", "design": {"dopant": "Mg", "codopant": "Ge", "share": 75}, "added_cations_1e14_per_cm2": {"Ge": 5.44, "Mg": 1.81}, "method": "Learned potentials made this structure. NEP89 quenched the two films, and PET-MAD relaxed them, and then, with every mass set to 25 u, melted the middle of the stack at 5000 K, held it at 3200 K for 4.5 ps, cooled it to 1400 K in 9 ps and then to 100 K, and relaxed it. r²SCAN at 500 eV (PAW, Γ point, dipole correction) then relaxed it for up to 12 steps, towards 0.12 eV/Å. Atoms tagged 0 stayed where the potentials put them, and those tagged 2 moved as one body. The undoped stacks' and crystalline oxides' values were calculated beforehand in the DFT code, with the same PAW files. A threshold shift is the vacuum step of a blank, which is the same stack with a layer of HfO₂, less this stack's.", "check_against_measurements": "This method missed its check: for six elements, differences between mean shifts were 0.32 V off, where 0.25 was allowed and predicting no change gives 0.44. That supports a large change's direction, and not its size. The other quantities are unchecked. No measured shift was compared for Ge.", "limits": "There is no silicon channel, gate metal or fixed charge, and the layer was put at the interface by hand. The potentials have no explicit long-range electrostatics. PET-MAD's energies favour large dipoles more than r²SCAN's do, so it probably exaggerates differences between layers. The slab's free faces can set its gap. The melt's height is fixed by an assumed volume for each oxide, which the added thickness mostly repeats.", "note": "This is one small glass. Its step scatters from glass to glass by 0.6 to 1.2 V, depending on the layer, so only the mean of many is a prediction. A state's shares are as the DFT code divides it among the atoms, and another division would give other shares.", "zero_of_the_shifts": "The blank only adds HfO₂ to HfO₂, which should shift nothing, yet its vacuum step lies 0.26 ± 0.05 V from that of the stack with no layer, for an unknown cause. So the zero of these shifts is unsure by about that much, and those from the blank were mostly more negative than the measured ones. This layer's mean shift is negative from the blank and positive from the stack with no layer, so the calculation doesn't show which way it moves a threshold.", "threshold_shift_of_all_cells_V": {"mean": -0.193, "standard_error": 0.07, "cells": 127, "mean_from_the_stack_with_no_layer": 0.063}, "r2SCAN": {"vacuum_step_hafnia_less_silica_eV": -1.619, "slab_gap_eV": 4.042, "highest_filled_state_shares": {"O": 0.94, "Si": 0.02, "Hf": 0.03, "Mg": 0.01, "Ge": 0.0}, "lowest_empty_state_shares": {"O": 0.5, "Si": 0.0, "Hf": 0.31, "Mg": 0.0, "Ge": 0.18}, "threshold_shift_V": 0.343, "largest_force_left_eV_per_angstrom": 0.088, "dopants": {"Ge": {"effective_coordination_number": 3.93, "oxygen_bond_angstrom": 1.76, "share_of_its_oxygens_on_Si": 0.5, "share_of_its_oxygens_on_Hf": 0.5}, "Mg": {"effective_coordination_number": 4.5, "oxygen_bond_angstrom": 2.041, "share_of_its_oxygens_on_Si": 0.56, "share_of_its_oxygens_on_Hf": 0.44}}, "Si_O_Si_bridges": 37, "oxygens_on_one_Si": 22, "O_O_bonds": 0}, "structure_from_the_learned_potentials": {"cell_angstrom": [10.5, 10.5, 29.0], "elements": "O O O O O O Si O Si Si Si O O O O O Si Si Si O O O O O O Si Si Si O O O Si O O O O Si O O O O Si O O O O Si Si O O Si Si O O Si O O O O O Si Si Si Si O O O Si O O O Si O O Hf O O Hf Hf Hf O O O Hf O O O O Hf O O O Hf O O Hf O O O O Hf O Hf O O Hf O O O O O O Hf Hf Hf O Hf Hf O O O Hf Hf O Hf O O O Hf O Hf O O O O O O O O Hf Hf O O Hf O Mg O Ge O O Ge O Ge O O O Ge O O Ge O Ge O O Mg O", "tags": "0100011001001011101011011001110111101000011011110111000011000001101010102222111211211221221221212221112212222111221111111222111212112121212222111111111111111111111111", "positions_angstrom": [[2.609, 7.785, 8.393], [7.317, 1.144, 15.884], [5.663, 5.964, 8.61], [4.306, 8.141, 6.445], [8.296, 1.01, 6.282], [9.974, 4.467, 10.126], [6.657, 2.12, 14.682], [8.242, 5.737, 7.605], [5.286, 4.387, 8.544], [7.748, 4.821, 13.554], [10.488, 8.053, 6.559], [6.395, 3.799, 7.535], [3.927, 6.572, 15.51], [2.153, 3.563, 5.825], [5.066, 3.784, 10.052], [1.106, 9.682, 9.728], [1.735, 5.194, 14.235], [8.825, 5.439, 6.119], [1.283, 8.137, 9.214], [3.838, 4.085, 7.882], [2.027, 0.113, 12.653], [1.801, 5.342, 12.608], [0.274, 1.742, 6.115], [0.787, 3.956, 14.929], [10.074, 6.476, 11.807], [6.728, 1.001, 6.612], [0.624, 3.317, 6.359], [2.155, 1.72, 12.91], [8.006, 6.5, 9.895], [9.635, 8.717, 13.086], [6.477, 1.127, 8.24], [5.267, 0.575, 9.227], [7.902, 3.186, 14.11], [0.569, 1.923, 9.997], [3.414, 2.298, 12.03], [6.797, 8.0, 7.629], [0.659, 3.494, 9.535], [1.538, 8.068, 6.041], [9.853, 0.628, 8.309], [2.889, 5.972, 6.37], [6.051, 10.086, 6.188], [1.213, 6.692, 11.86], [2.948, 9.238, 14.891], [4.785, 4.361, 5.465], [3.272, 10.086, 19.89], [2.17, 3.86, 10.045], [6.763, 8.27, 16.133], [0.001, 0.415, 9.784], [9.567, 6.902, 5.821], [3.889, 1.468, 9.295], [8.95, 10.008, 12.457], [9.018, 5.596, 10.875], [9.976, 4.324, 5.789], [4.895, 9.647, 8.51], [7.15, 6.618, 8.422], [6.222, 2.207, 5.628], [1.176, 6.577, 14.752], [1.457, 6.972, 10.308], [7.487, 4.775, 5.356], [0.604, 3.731, 7.914], [3.409, 4.463, 6.348], [5.507, 8.925, 7.191], [6.265, 3.812, 5.914], [5.943, 0.022, 12.311], [2.099, 7.9, 12.536], [0.049, 7.833, 8.211], [6.086, 1.225, 13.429], [2.859, 7.511, 6.81], [8.05, 4.814, 11.945], [9.984, 9.557, 6.21], [9.493, 0.03, 11.0], [9.77, 0.587, 6.702], [8.818, 3.727, 21.63], [1.825, 8.978, 21.637], [7.068, 10.391, 22.115], [3.568, 1.332, 23.644], [8.672, 1.94, 18.43], [5.206, 5.047, 15.63], [1.973, 3.939, 19.261], [5.32, 2.479, 23.218], [0.106, 4.966, 20.002], [10.478, 1.372, 16.111], [3.573, 9.023, 23.595], [9.158, 10.402, 15.501], [6.717, 8.982, 17.602], [1.821, 6.256, 21.827], [7.071, 6.582, 23.639], [1.633, 5.279, 17.875], [7.069, 5.141, 22.114], [1.82, 3.728, 21.633], [8.928, 4.791, 17.987], [5.323, 3.725, 21.631], [3.569, 10.391, 22.119], [6.101, 7.103, 19.388], [8.819, 8.976, 21.633], [7.228, 5.993, 18.268], [0.071, 6.582, 23.642], [5.318, 1.004, 21.83], [7.07, 1.333, 23.64], [5.627, 4.676, 17.688], [10.487, 6.279, 18.206], [6.633, 6.648, 16.384], [8.819, 2.479, 23.215], [3.571, 3.774, 23.589], [0.735, 8.021, 19.129], [1.822, 7.727, 23.219], [1.82, 1.006, 21.829], [0.069, 1.334, 23.642], [3.572, 6.58, 23.64], [3.604, 4.841, 20.009], [10.417, 10.346, 19.951], [3.598, 7.557, 20.052], [0.07, 10.393, 22.118], [3.57, 5.141, 22.113], [8.89, 9.046, 19.496], [6.298, 2.134, 19.185], [5.26, 3.727, 19.492], [9.86, 7.424, 14.72], [8.074, 8.662, 15.294], [0.227, 9.269, 15.46], [7.343, 9.722, 12.339], [5.321, 7.728, 23.215], [1.82, 2.479, 23.217], [0.069, 9.024, 23.593], [5.118, 8.716, 19.219], [3.521, 2.357, 19.478], [5.504, 8.82, 15.302], [8.82, 1.003, 21.827], [0.023, 0.997, 18.204], [5.318, 8.976, 21.631], [6.986, 0.727, 18.026], [7.114, 10.035, 19.853], [5.321, 6.253, 21.825], [5.535, 3.028, 15.372], [7.067, 9.024, 23.59], [3.786, 8.434, 17.635], [7.07, 3.775, 23.591], [1.968, 0.321, 17.688], [0.067, 3.775, 23.588], [0.07, 5.143, 22.115], [8.82, 7.728, 23.218], [8.821, 6.255, 21.828], [0.423, 2.566, 19.33], [9.028, 3.571, 19.533], [0.79, 2.455, 12.744], [1.674, 0.044, 15.689], [8.857, 5.716, 14.27], [3.977, 8.222, 15.94], [3.142, 4.418, 14.816], [2.548, 2.862, 17.288], [3.398, 0.877, 18.557], [4.931, 0.292, 17.977], [3.007, 9.255, 13.097], [8.743, 7.146, 19.147], [7.14, 4.66, 19.937], [9.121, 0.705, 13.62], [3.575, 2.857, 10.358], [9.695, 7.024, 16.642], [4.657, 9.531, 12.597], [2.196, 8.488, 19.898], [5.787, 0.525, 10.764], [2.213, 3.096, 15.643], [9.002, 10.112, 17.696], [2.496, 1.66, 14.622], [9.911, 2.569, 14.044], [6.26, 5.256, 13.976]]}, "structure_after_r2SCAN": {"cell_angstrom": [10.5, 10.5, 29.0], "elements": "O O O O O O Si O Si Si Si O O O O O Si Si Si O O O O O O Si Si Si O O O Si O O O O Si O O O O Si O O O O Si Si O O Si Si O O Si O O O O O Si Si Si Si O O O Si O O O Si O O Hf O O Hf Hf Hf O O O Hf O O O O Hf O O O Hf O O Hf O O O O Hf O Hf O O Hf O O O O O O Hf Hf Hf O Hf Hf O O O Hf Hf O Hf O O O Hf O Hf O O O O O O O O Hf Hf O O Hf O Mg O Ge O O Ge O Ge O O O Ge O O Ge O Ge O O Mg O", "tags": "0100011001001011101011011001110111101000011011110111000011000001101010102222111211211221221221212221112212222111221111111222111212112121212222111111111111111111111111", "positions_angstrom": [[2.609, 7.785, 8.393], [7.078, 1.313, 15.669], [5.663, 5.964, 8.61], [4.306, 8.141, 6.445], [8.296, 1.01, 6.282], [9.953, 4.476, 10.101], [6.41, 2.292, 14.504], [8.242, 5.737, 7.605], [5.286, 4.387, 8.544], [7.531, 4.915, 13.382], [10.488, 8.053, 6.559], [6.395, 3.799, 7.535], [3.708, 6.799, 15.039], [2.153, 3.563, 5.825], [5.058, 3.766, 10.037], [1.087, 9.674, 9.747], [1.566, 5.376, 14.188], [8.825, 5.439, 6.119], [1.275, 8.136, 9.204], [3.838, 4.085, 7.882], [1.758, 0.282, 12.466], [1.794, 5.476, 12.582], [0.274, 1.742, 6.115], [0.566, 4.133, 14.795], [10.004, 6.484, 11.805], [6.728, 1.001, 6.612], [0.624, 3.317, 6.359], [1.967, 1.88, 12.747], [8.009, 6.554, 9.87], [9.427, 8.815, 12.854], [6.477, 1.127, 8.24], [5.195, 0.626, 9.144], [7.675, 3.308, 13.96], [0.629, 1.923, 9.971], [3.302, 2.348, 11.926], [6.797, 8.0, 7.629], [0.654, 3.51, 9.528], [1.538, 8.068, 6.041], [9.853, 0.628, 8.309], [2.889, 5.972, 6.37], [6.051, 10.086, 6.188], [1.134, 6.748, 11.795], [2.685, 9.442, 14.648], [4.785, 4.361, 5.465], [2.976, 10.374, 19.584], [2.154, 3.93, 10.013], [6.499, 8.521, 15.835], [0.004, 0.434, 9.762], [9.567, 6.902, 5.821], [3.806, 1.512, 9.138], [8.746, 10.13, 12.277], [8.992, 5.607, 10.822], [9.976, 4.324, 5.789], [4.895, 9.647, 8.51], [7.15, 6.618, 8.422], [6.222, 2.207, 5.628], [0.909, 6.743, 14.623], [1.374, 6.91, 10.233], [7.487, 4.775, 5.356], [0.604, 3.731, 7.914], [3.409, 4.463, 6.348], [5.507, 8.925, 7.191], [6.265, 3.812, 5.914], [5.746, 0.154, 12.19], [1.902, 8.062, 12.374], [0.049, 7.833, 8.211], [5.85, 1.357, 13.29], [2.859, 7.511, 6.81], [7.967, 4.815, 11.815], [9.984, 9.557, 6.21], [9.364, 0.119, 10.858], [9.77, 0.587, 6.702], [8.511, 4.02, 21.315], [1.518, 9.272, 21.322], [6.762, 10.685, 21.8], [3.262, 1.626, 23.329], [8.397, 2.202, 18.104], [4.955, 5.247, 15.358], [1.67, 4.17, 19.01], [5.013, 2.772, 22.903], [-0.203, 5.229, 19.693], [10.251, 1.591, 15.822], [3.267, 9.317, 23.28], [8.914, 10.574, 15.291], [6.47, 9.234, 17.304], [1.515, 6.55, 21.512], [6.764, 6.876, 23.324], [1.31, 5.439, 17.551], [6.763, 5.435, 21.799], [1.514, 4.022, 21.318], [8.632, 5.036, 17.685], [5.016, 4.019, 21.316], [3.263, 10.684, 21.804], [5.835, 7.385, 19.093], [8.513, 9.269, 21.318], [6.964, 6.282, 17.961], [-0.235, 6.876, 23.327], [5.012, 1.298, 21.515], [6.764, 1.627, 23.325], [5.342, 4.95, 17.401], [10.21, 6.514, 17.921], [6.33, 6.903, 16.079], [8.512, 2.773, 22.9], [3.265, 4.067, 23.274], [0.457, 8.276, 18.81], [1.516, 8.021, 22.904], [1.514, 1.299, 21.514], [-0.237, 1.627, 23.327], [3.265, 6.874, 23.325], [3.295, 5.121, 19.692], [10.131, 10.589, 19.66], [3.286, 7.853, 19.763], [-0.236, 10.686, 21.803], [3.264, 5.435, 21.798], [8.596, 9.28, 19.198], [6.035, 2.431, 18.891], [4.966, 4.006, 19.196], [9.584, 7.565, 14.482], [7.813, 8.877, 14.989], [-0.042, 9.428, 15.246], [7.139, 9.841, 12.188], [5.014, 8.022, 22.9], [1.514, 2.772, 22.902], [-0.237, 9.318, 23.278], [4.821, 8.969, 18.922], [3.254, 2.603, 19.272], [5.249, 9.085, 15.006], [8.514, 1.296, 21.512], [-0.25, 1.253, 17.943], [5.012, 9.27, 21.316], [6.703, 0.99, 17.759], [6.83, 10.305, 19.554], [5.014, 6.547, 21.51], [5.297, 3.21, 15.184], [6.761, 9.318, 23.275], [3.562, 8.604, 17.312], [6.764, 4.069, 23.276], [1.673, 0.497, 17.443], [-0.239, 4.069, 23.274], [-0.237, 5.437, 21.8], [8.514, 8.022, 22.903], [8.514, 6.548, 21.512], [0.102, 2.813, 19.085], [8.702, 3.827, 19.223], [0.633, 2.675, 12.606], [1.406, 0.187, 15.459], [8.58, 5.85, 14.13], [3.748, 8.407, 15.621], [2.919, 4.561, 14.818], [2.262, 2.964, 17.138], [3.103, 1.183, 18.243], [4.639, 0.566, 17.679], [2.781, 9.447, 12.868], [8.475, 7.374, 18.902], [6.843, 4.955, 19.63], [8.923, 0.846, 13.403], [3.534, 2.878, 10.257], [9.304, 7.271, 16.417], [4.431, 9.679, 12.372], [1.899, 8.807, 19.582], [5.649, 0.72, 10.682], [1.934, 3.197, 15.482], [8.748, 10.36, 17.434], [2.304, 1.802, 14.454], [9.711, 2.714, 13.883], [6.024, 5.359, 13.698]]}, "run_times": ["melt and quench of 2 cells with the learned potential PET-MAD, 64 runs (166 atoms): 1,960 to 6,501 s each on 4 vCPUs (AMD EPYC, Intel Xeon).", "r²SCAN relaxation, 128 runs (166 atoms): 92 to 930 s each on 16 vCPUs (AMD EPYC, Intel Xeon).", "HSE06 single point, 4 runs (166 atoms): 463 to 975 s each on 16 vCPUs (AMD EPYC, Intel Xeon)."]}